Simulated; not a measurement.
{"formula": "HgGe2S4", "space_group": "I4/m", "property": "electric field gradients and quadrupole couplings", "method": {"name": "r²SCAN+rVV10", "program": "dft", "known_error": "These runs use's own PAW data, which differ from the ground state's."}, "notes": ["The gradients are for atoms at rest. Vzz is the tensor's principal value of largest size. A coupling is the size of eQVzz/h, for the isotope's tabulated quadrupole moment Q (Stone, IAEA, INDC(NDS)-0833, 2021).", "Spin–orbit coupling is left out, which can move the gradients at and beside Hg. In our tests it moved some heavy elements' by next to nothing, and Bi's in Bi₂Se₃ by over half.", "We haven't compared a gradient at Hg with measurement, so the known error doesn't cover it.", "The remaining notes are on the crystal's structure and ground state.", "The gap in r²SCAN+rVV10 is typically 20 to 30% too narrow, by our tests."], "values": {"sites": {"Hg": {"Vzz_1e21_V_per_m2": 2.25, "asymmetry": 0.0, "Vzz_axis": "along c", "isotope": "201Hg", "quadrupole_coupling_size_MHz": 21.0, "highest_NQR_line_MHz": 10.5}, "Ge": {"Vzz_1e21_V_per_m2": -2.1, "asymmetry": 0.0, "isotope": "73Ge", "quadrupole_coupling_size_MHz": 9.97, "highest_NQR_line_MHz": 1.66}, "S": {"Vzz_1e21_V_per_m2": -16.9, "asymmetry": 0.57, "isotope": "33S", "quadrupole_coupling_size_MHz": 28.4, "highest_NQR_line_MHz": 14.9}}}, "structure": {"cell": {"a": 8.028, "c": 5.815}, "sites": [["Hg", "2a", 0, 0, 0], ["Ge", "4d", 0, 0.5, 0.25], ["S", "8h", 0.1918, 0.4132, 0]], "relaxed_in": "r²SCAN+rVV10", "starting_structure": "a calculated one from the Alexandria database"}, "ground_state": {"method": "r²SCAN+rVV10", "program": "dft", "energy_above_hull_meV_per_atom": 79, "magnetic_order": "none"}, "notes_on_the_results": {"notes": ["The remaining notes are on the crystal's structure and ground state.", "The crystal's strongest bonds, judged by their lengths, formed chains before its relaxation, and now form a three-dimensional network."]}, "run_times": {"this_property": ["r²SCAN+rVV10 single point with electric field gradients (7 atoms, 256 k-points): 18 s on 4 vCPUs (Intel Xeon)."]}}